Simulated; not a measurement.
{"formula": "La3Rh9P2", "space_group": "P-3m1", "property": "magnetic moments under pressure", "method": {"name": "r²SCAN, from cells of slightly less and more volume with the shape and atoms relaxed, at 0 K", "program": "dft", "known_error": "In our tests of r²SCAN on three strongly magnetic metals, the net moment's fall with pressure was within 12% of the measured one in two of them, but three times too small in YFe₂, and in 29 crystals whose d ln m/d ln V was 1 or more, another meta-GGA found no magnetic order in half, and typically differed by a factor of two in the rest."}, "caution": "The crystal's structure or ground state is in some doubt; see the notes after the results.", "values": {"log_moment_slope_with_log_volume": 4.12, "hydrostatic_bulk_modulus_GPa": 161}, "structure": {"cell": {"a": 6.157, "c": 7.406}, "sites": [["La", "1a", 0, 0, 0], ["La", "2d", "1/3", "2/3", 0.337], ["Rh", "3e", 0.5, 0, 0], ["Rh", "6i", 0.1504, 0.8496, 0.655], ["P", "2d", "1/3", "2/3", 0.7972]], "relaxed_in": "r²SCAN", "starting_structure": "a calculated one from the Alexandria database"}, "ground_state": {"method": "r²SCAN", "program": "dft", "energy_above_hull_meV_per_atom": 12, "magnetic_order": "ferromagnetic", "kind_of_order_is_decided_in_this_method": false}, "notes_on_the_results": {"notes": ["With 2% less and more volume (steps of 0.02 in ln V), and the shape and atoms relaxed, in the same magnetic order, the pressure changes by +3.38 and −3.08 GPa, which is a bulk modulus of 161 GPa. Each 1% of volume changes a by 0.31% and c by 0.39%.", "The integral of the spin density's size, which is 0.11 μB per atom, changes by −8.81% when squeezed and by +7.68% when stretched, so d ln m/d ln V is 4.12. The net moment changes by −0.087 and +0.073 μB per formula unit.", "The remaining notes are on the crystal's structure and ground state.", "The magnetic order is undecided, since the lowest states are too close to rank with confidence. DFT often gives a metal weak moments that the real one lacks, so this one's may not be real."]}, "run_times": {"this_property": ["r²SCAN relaxation in a fixed cell, 5 runs (14 atoms, 448 k-points, spin-polarised): from 41 s (3 steps) to 1.7 min (4 steps) on 16 vCPUs, summing to 5.2 min."]}}